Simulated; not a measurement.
{"formula": "Pu2H3Se", "space_group": "P6_3/mmc", "property": "band gap", "method": {"name": "HSE06, without phonons or spin–orbit coupling", "program": "dft", "known_error": "We have no test on such magnets, and in our tests on four magnetic dioxides of actinides HSE06 missed the measured gap by 0.3 eV on average."}, "notes": ["The least direct gap is taken within one spin.", "HSE06's band edges were sought on its k-mesh, at points where the ground state's bands lie at or near their edges, and where its own levels pointed to a narrower gap. So a place that symmetry doesn't fix is usually taken from those bands, and is only rough.", "HSE06 with spin–orbit coupling isn't set up here for magnets.", "Spin–orbit coupling, which is left out, splits a partly filled f shell, and may change this gap markedly.", "Coordinates of k are in the reciprocal axes of the conventional cell.", "The remaining notes are on the crystal's structure and ground state.", "A partly filled 5f shell has several states in r²SCAN, and a calculation can end in one that is up to 0.1 eV per atom above the lowest, with another gap and another ranking of the magnetic orders. In our tests, r²SCAN's volumes for metals with moments on plutonium ran from 6% too small to 10% too large.", "The ground state's moments on plutonium are the spins alone, without the orbital moments that spin–orbit coupling brings. The real moments on plutonium, and their order, may be quite different, and in many such metals they vanish.", "DFT can miss strong correlation in the 5f bands of plutonium, so the real states at the Fermi level may be quite different.", "r²SCAN can give a metal moments that are too large, or that the real one lacks, and can choose the wrong order."], "caution": "Some of these results are doubtful; see the notes after them.", "structure": {"cell": {"a": 3.951, "c": 13.315}, "sites": [["Pu", "4f", "1/3", "2/3", 0.1008], ["H", "2a", 0, 0, 0], ["H", "4f", "1/3", "2/3", 0.5743], ["Se", "2b", 0, 0, 0.25]], "relaxed_in": "r²SCAN", "starting_structure": "a calculated one from the Alexandria database"}, "values": {"band_gap_eV": 0.83, "gap_type": "indirect", "valence_top_at": "near k = (0.24, 0, 0)", "conduction_bottom_at": "M", "least_direct_gap_eV": 0.88, "least_direct_gap_at": "near k = (0.24, 0, 0)", "band_gap_with_spin_orbit_eV": null}, "ground_state": {"method": "r²SCAN", "program": "dft", "energy_above_hull_meV_per_atom": 0, "band_gap_eV": 0.0, "band_gap_with_spin_orbit_eV": 0.0, "magnetic_order": "ferromagnetic"}, "notes_on_the_results": {"notes": ["Both edges belong to the majority spin.", "HSE06's state is the lower of two that were found with the d or f orbitals filled differently, by 49 meV per atom.", "The structure was relaxed as a metal's, since r²SCAN leaves it no gap."]}, "run_times": {"this_property": ["HSE06 single point with band energies, 3 runs (12 atoms, 98 k-points, spin-polarised): from 5.3 min (bands at 8 k-points) to 14 min (bands at 20 k-points) on 16 vCPUs (Intel Xeon), summing to 29 min.", "PBEsol+U single point, 5 runs (12 atoms, 32 k-points, spin-polarised): 17 s to 3.3 min each on 4 vCPUs (Intel Xeon), summing to 8.1 min.", "PBEsol+U search for the lowest filling of the orbitals (12 atoms, 32 k-points, spin-polarised, light settings): 8.9 min on 4 vCPUs (Intel Xeon).", "Together these used 9.0 vCPU-hours."]}}